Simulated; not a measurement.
{"subject": "a clean grain boundary", "material": "Sn (β-tin)", "boundary": "(221)[1-10] symmetric tilt boundary", "method": "Plane-wave PAW DFT in our DFT code, at 0 K, without vibrations or spin–orbit coupling. The cell is a periodic bicrystal of 66 atoms, with two equivalent boundaries about 15 Å apart. r²SCAN relaxed its atoms (to 0.01 eV/Å, from a shaken start in place of the program's test for saddles) and its third vector, with the other two held at r²SCAN's bulk lattice. The boundary's energy is the bicrystal's excess over the perfect crystal, on the same k-points in the plane. The work of separation is the energy to part one boundary into two faces in the same repeat, so it has no plastic work and no larger reconstruction. The faces are as the cut leaves them, and may keep part of the boundary. r²SCAN relaxed the faces on a coarser mesh, and their energy is on the bicrystal's. The values in PBEsol and RPBE are single points on r²SCAN's structures, scaled evenly to each method's own bulk volume. The bicrystal's mesh has 54 k-points, a Gaussian smearing of 0.15 eV is extrapolated to none, and the smooth cutoff's middle is 450 eV in r²SCAN, 450 eV in PBEsol and 450 eV in RPBE. The search for lower electronic states was on for these energies.", "search": "Potentials only proposed the structures. 16,707 trials, many with annealing, varied the grains' slide and the boundary's number of atoms, in repeats of up to 2 coincidence cells. Most ran on the learned potential NEP89, and the learned potential PET-MAD ranked the best. The first two searches, which were independent, ended on the same energy. r²SCAN relaxed 6 candidates, and this is the lowest that ended soundly, or the simplest within 0.003 J/m² plus 0.7% of it. The cut is the weakest that the potential found among 45 flat and wavy ones, with the two weakest compared in r²SCAN.", "lab_check": "This sort missed its lab check, of clean boundaries in metals. The median of three of our higher-energy boundaries stood for a polycrystal. The energies were measured hot, and ours are at 0 K. Works of separation are unchecked.", "our_tests": "These are of samples from all our crystals. Of 62 boundaries searched again, about three times as long and from other seeds, 4 fell by 3 to 5% in energy and no other by over 1%. In 30, grains 1.7 times as thick changed the energy by 1.3% on average (at most 6.5%), and the excess volume by 0.03 Å (10% of its mean). Relaxing 13 again, with no symmetry and the program's own tolerances and test for saddles, left 12 within 0.5%, while one grain of the other transformed. On six, VASP's r²SCAN was within 3% of our DFT code's in the work of separation, and in the energy within 4%, or 0.003 J/m² for a twin of 0.02.", "doubts": ["In our r²SCAN single points α-tin lies about 0.12 eV an atom below β-tin, and the simple hexagonal form only 0.006 above, so open or wide cores may be favoured.", "Some of these results are doubtful; see the notes after them."], "geometry": {"relation": "The upper grain is the lower one turned by 180° about the boundary's normal.", "disorientation_deg": 66, "lower_grain's_directions": {"x": "[1-10]", "y": "[11-4]"}, "r²SCAN_lattice_constants_A": [5.883, 5.883, 3.189], "in_series": ["symmetric tilt about [1-10], at 114° (the tilt angle, which is 0° on (001))", "twins by 180° about the boundary's normal"]}, "boundary_energy_J_m2": {"r²SCAN": 0.251, "PBEsol": 0.346, "RPBE": 0.198}, "work_of_separation_J_m2": {"r²SCAN": 0.8, "PBEsol": 1.0, "RPBE": 0.5}, "r²SCAN_plain_faces": {"about": "r²SCAN relaxed the perfect crystal's slab, 14 Å thick or more and in its smallest repeat, at the flat cut on this plane that the potential found weakest. Where the grains' planes differ, it's the mean of their two slabs. The work to those faces is the work of that cleaving less the boundary's energy. ", "work_of_cleaving_the_perfect_crystal_J_m2": 1.09}, "r²SCAN_form": {"about": "A bond joins atoms within 4.12 Å. An atom is disturbed if its nearest shells, of twelve or more atoms, lie, as a root mean square, over a tenth of the shortest bond from their places in either grain. A hole's radius is the distance from its middle to the nearest nucleus. Counts are for one boundary.", "excess_volume_A3_per_A2": 0.42, "repeat_in_coincidence_cells": 1, "repeat's_area_A2": 63.4, "the_boundary's_plane_is": "no mirror or glide plane", "disturbed_atoms_per_nm2": 31.6, "net_bonds_missing_per_nm2": 14.2, "bonds_cut_in_separation_per_nm2": 26.8, "shortest_distances_A": {"bicrystal": {"Sn–Sn": 2.91}, "bulk": {"Sn–Sn": 3.05}}, "roomiest_hole's_radius_A": {"bicrystal": 2.86, "bulk": 2.27}}, "r²SCAN_sites": {"about": "The 12 most disturbed of the boundary's unlike sites, and then the bulk's.", "columns": ["element", "height_over_the_boundary_A", "in_each_repeat", "bonds", "shortest_bond_A", "mean_bond_A", "voronoi_volume_A3", "bader_charge_e"], "rows": [["Sn", 0.14, 1, 8, 2.96, 3.33, 32.0, -0.02], ["Sn", 0.29, 1, 9, 2.91, 3.43, 29.6, -0.01], ["Sn", 0.51, 1, 8, 2.96, 3.27, 29.7, -0.04], ["Sn", -1.61, 1, 9, 2.91, 3.29, 27.4, 0.03], ["Sn", -1.6, 1, 7, 2.92, 3.28, 31.1, -0.01], ["Sn", 1.38, 1, 9, 2.93, 3.33, 27.5, -0.03], ["Sn", -0.75, 1, 7, 2.91, 3.25, 31.1, -0.01], ["Sn", 2.41, 1, 8, 2.91, 3.3, 29.5, 0.02], ["Sn", 1.62, 1, 10, 3.02, 3.41, 29.5, 0.01], ["Sn", -1.95, 1, 9, 2.91, 3.32, 28.6, -0.02], ["Sn", 2.77, 1, 9, 2.94, 3.42, 29.9, 0.0], ["Sn", -2.4, 1, 10, 3.01, 3.4, 28.6, 0.01], ["Sn", "bulk", null, 10, 3.05, 3.37, 27.6, 0.0]]}, "r²SCAN_other_forms": [{"repeat_in_coincidence_cells": 1, "boundary_energy_J_m2": 0.268, "excess_volume_A3_per_A2": 0.43}, {"repeat_in_coincidence_cells": 2, "boundary_energy_J_m2": 0.268, "excess_volume_A3_per_A2": 0.37}], "r²SCAN_structure": {"about": "The relaxed bicrystal, in Cartesian Å. One boundary lies at z = 14.80, and the other at about 0.", "cell": [[8.32, 0.0, 0.0], [4.16, 7.614, 0.0], [0.0, 0.0, 29.591]], "atoms": ["Sn 7.64 4.82 0.14", "Sn 3.86 5.64 0.29", "Sn 9.11 2.28 0.51", "Sn 9.76 6.87 1.38", "Sn 3.59 2.61 1.62", "Sn 5.85 5.64 2.41", "Sn 7.55 1.17 2.77", "Sn 9.87 4.38 3.19", "Sn 3.56 0.09 3.47", "Sn 5.64 3.09 3.91", "Sn 3.57 6.22 4.45", "Sn 1.40 1.73 4.84", "Sn 7.73 4.89 5.31", "Sn 5.60 0.33 5.75", "Sn 3.55 3.50 6.12", "Sn 5.64 6.71 6.58", "Sn 7.68 2.19 7.03", "Sn 9.79 5.36 7.50", "Sn 3.56 0.90 7.90", "Sn 5.62 4.05 8.27", "Sn 11.88 7.12 8.80", "Sn 1.47 2.69 9.18", "Sn 7.68 5.77 9.71", "Sn 5.65 1.43 10.08", "Sn 3.62 4.43 10.55", "Sn 1.53 0.09 10.88", "Sn 7.70 3.19 11.30", "Sn 9.80 6.42 11.81", "Sn 3.69 1.60 12.39", "Sn 5.68 4.84 12.85", "Sn 10.00 3.69 13.18", "Sn 12.16 7.45 13.20", "Sn 7.77 6.48 14.04", "Sn 4.84 2.79 14.94", "Sn 8.62 1.98 15.08", "Sn 3.37 5.34 15.31", "Sn 2.72 0.74 16.17", "Sn 8.90 5.00 16.42", "Sn 6.63 1.98 17.20", "Sn 4.93 6.45 17.57", "Sn 2.61 3.24 17.98", "Sn 8.92 7.53 18.27", "Sn 6.84 4.52 18.70", "Sn 8.91 1.39 19.25", "Sn 11.08 5.88 19.64", "Sn 4.75 2.73 20.11", "Sn 6.88 7.28 20.54", "Sn 8.94 4.11 20.92", "Sn 6.84 0.90 21.38", "Sn 4.80 5.42 21.82", "Sn 2.69 2.25 22.29", "Sn 8.92 6.71 22.69", "Sn 6.86 3.57 23.07", "Sn 0.60 0.49 23.59", "Sn 11.01 4.92 23.98", "Sn 4.81 1.84 24.50", "Sn 6.83 6.19 24.87", "Sn 8.86 3.19 25.35", "Sn 10.96 7.52 25.68", "Sn 4.78 4.43 26.09", "Sn 2.68 1.20 26.61", "Sn 8.79 6.01 27.19", "Sn 6.80 2.77 27.64", "Sn 2.48 3.92 27.98", "Sn 0.32 0.17 27.99", "Sn 4.71 1.13 28.84"]}, "notes_on_the_results": {"doubts": ["With all its atoms free, the cleaved cell's thin grains or its second boundary changed, and r²SCAN's work of separation was 0.78 J/m². So the half of it around that boundary was held, which can leave the work a few per cent high.", "61% of the cell's atoms fit neither grain, so this is a wide layer, perhaps of another phase, whose energy needn't be a sharp boundary's and may depend on the cell."]}, "run_times": ["search for the boundary's low forms, on the learned potential NEP89 (in LAMMPS) and the learned potential PET-MAD, 6 runs: 773 to 995 s each on 16 vCPUs (AMD EPYC).", "r²SCAN relaxation of the bulk, in our DFT code (2 atoms): 117 s on 16 vCPUs (AMD EPYC).", "r²SCAN relaxation of one form of the boundary, with single points of it and of the perfect crystal, in our DFT code, 3 runs (66 atoms): 331 to 490 s each on 16 vCPUs (AMD EPYC, Intel Xeon).", "r²SCAN relaxation of one form of the boundary, with single points of it and of the perfect crystal, in our DFT code (136 atoms): 790 s on 32 vCPUs (AMD EPYC).", "r²SCAN relaxation of one form of the boundary, with single points of it and of the perfect crystal, in our DFT code, 2 runs (64 to 68 atoms): 19 to 24 s each on one H100.", "r²SCAN single points of the bicrystal and the perfect crystal, in our DFT code, 3 runs (64 to 136 atoms): 18 to 25 s each on one H100.", "search for the weakest cut, on the learned potential PET-MAD, 2 runs (66 atoms): 68 to 76 s each on 16 vCPUs (AMD EPYC).", "r²SCAN relaxation and single point of the cleaved cell, in our DFT code, 5 runs (34 to 66 atoms): 19 to 39 s each on one H100.", "PBEsol relaxation of the bulk, in our DFT code (2 atoms): 77 s on 16 vCPUs (AMD EPYC).", "PBEsol single points of the bicrystal and the perfect crystal, in our DFT code (66 atoms): 23 s on one H100.", "PBEsol single point of the cleaved cell, in our DFT code (66 atoms): 18 s on one H100.", "RPBE relaxation of the bulk, in our DFT code (2 atoms): 103 s on 16 vCPUs (AMD EPYC).", "RPBE single points of the bicrystal and the perfect crystal, in our DFT code (66 atoms): 27 s on one H100.", "RPBE single point of the cleaved cell, in our DFT code (66 atoms): 18 s on one H100.", "search for the perfect crystal's weakest flat cut, on the learned potential PET-MAD (34 atoms): 28 s on 8 vCPUs (AMD EPYC)."]}